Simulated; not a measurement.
{"formula": "Y3WAl3Ge2", "space_group": "P-62m", "property": "magnetic moments under pressure", "method": {"name": "r²SCAN, from cells of slightly less and more volume with the shape and atoms relaxed, at 0 K", "program": "dft", "known_error": "In our tests of r²SCAN on three strongly magnetic metals, the net moment's fall with pressure was within 12% of the measured one in two of them, but three times too small in YFe₂, and in 29 crystals whose d ln m/d ln V was 1 or more, another meta-GGA found no magnetic order in half, and typically differed by a factor of two in the rest."}, "notes": ["The values leave out spin–orbit coupling.", "The remaining notes are on the crystal's structure and ground state.", "The magnetic orders were compared without spin–orbit coupling, which is strong on W, and can change which is lowest.", "r²SCAN can give a metal moments that are too large, or that the real one lacks, and can choose the wrong order."], "caution": "The crystal's structure or ground state is in some doubt; see the notes after the results.", "structure": {"cell": {"a": 7.003, "c": 4.319}, "sites": [["Y", "3f", 0.4279, 0, 0], ["W", "1a", 0, 0, 0], ["Al", "3g", 0.7666, 0, 0.5], ["Ge", "2d", "1/3", "2/3", 0.5]], "relaxed_in": "r²SCAN", "starting_structure": "a calculated one from the Alexandria database"}, "values": {"log_moment_slope_with_log_volume": 0.92, "hydrostatic_bulk_modulus_GPa": 92.1}, "ground_state": {"method": "r²SCAN", "program": "dft", "energy_above_hull_meV_per_atom": 87, "magnetic_order": "antiferromagnetic", "kind_of_order_is_decided_in_this_method": false}, "notes_on_the_results": {"notes": ["With 2% less and more volume (steps of 0.02 in ln V), and the shape and atoms relaxed, in the same magnetic order, the pressure changes by +1.92 and −1.76 GPa, which is a bulk modulus of 92.1 GPa. Each 1% of volume changes a by 0.41% and c by 0.19%.", "The integral of the spin density's size, which is 0.24 μB per atom, changes by −1.87% when squeezed and by +1.82% when stretched, so d ln m/d ln V is 0.92.", "The remaining notes are on the crystal's structure and ground state.", "The magnetic order is undecided, since the lowest states are too close to rank with confidence."]}, "run_times": {"this_property": ["r²SCAN relaxation in a fixed cell, 6 runs (18 atoms, 240 k-points, spin-polarised): from 44 s (1 step) to 99 s (4 steps) on 16 vCPUs (Intel Xeon), summing to 7.7 min."]}}